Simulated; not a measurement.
{"formula": "YScCo2Ge2", "space_group": "P-3m1", "property": "plasma frequency and Fermi velocity", "method": {"name": "r²SCAN", "program": "The DFT code and BoltzTraP2 26.3.1", "known_error": "In our tests on 28 metals, its plasma frequencies missed the measured ones by 13% in the median and were mostly too high, most of all in the magnets Fe and FeSn, at 1.7 and 2.6 times the measured."}, "notes": ["BoltzTraP2 interpolated the bands from 244 irreducible k-points. The sums over the Fermi surface are at 300 K, without spin–orbit coupling. The plasma frequency is Drude's, unscreened. All electrons are taken to have one mean free path λ, which isn't calculated. Correlations that make electrons heavier are left out.", "These are the figures of the magnetic order that is given, and can change much with that order.", "The remaining notes are on the crystal's structure and ground state.", "r²SCAN puts the magnetic metals Cr, Fe and Co too low in energy beside many of their compounds, so one that has been made can seem unstable, most of all where that element is among its competing phases.", "r²SCAN can give a metal moments that are too large, or that the real one lacks, and can choose the wrong order."], "values": {"plasma_frequency_eV": 3.71, "rms_fermi_velocity_1e5_m_per_s": 5.02, "resistivity_times_mean_free_path_1e-16_ohm_m2": 18.8, "lowest_plasma_frequency_eV": 3.12, "highest_plasma_frequency_eV": 3.97, "resistivity_times_mean_free_path_along_best_axis_1e-16_ohm_m2": 16.0, "resistivity_times_mean_free_path_along_worst_axis_1e-16_ohm_m2": 29.3, "spin_polarisation_of_current_percent": 32}, "structure": {"cell": {"a": 4.19, "c": 6.702}, "sites": [["Y", "1a", 0, 0, 0], ["Sc", "1b", 0, 0, 0.5], ["Co", "2d", "1/3", "2/3", 0.3428], ["Ge", "2d", "1/3", "2/3", 0.7234]], "relaxed_in": "r²SCAN", "starting_structure": "a calculated one from the Alexandria database"}, "ground_state": {"method": "r²SCAN", "program": "dft", "energy_above_hull_meV_per_atom": 21, "magnetic_order": "ferromagnetic"}, "notes_on_the_results": {"notes": ["The plasma frequency is 3.97 eV in the ab plane and 3.12 along c, with a root mean square of 3.71.", "The resistivity times λ is 16.0 × 10⁻¹⁶ Ω m² in the ab plane and 29.3 along c, with a harmonic mean of 18.8.", "The mean plasma frequency is 3.02 eV for the majority spin and 2.16 eV for the minority spin, which add in squares. In these sums the two spins have 0.16 and 0.20 states per eV and atom, with root-mean-square velocities of 6.13 and 3.91 × 10⁵ m/s. With one relaxation time, the current's spin polarisation is 32%, in favour of the majority spin."]}, "run_times": {"this_property": ["r²SCAN single point with band energies, 3 runs (6 atoms, 1,152 k-points, spin-polarised): from 15 s (bands at 94 k-points) to 16 s (bands at 320 k-points) on 16 vCPUs (AMD EPYC), summing to 47 s.", "BoltzTraP2, band interpolation and Boltzmann transport, 2 runs (6 atoms, 10 bands): 12 s (94 irreducible k-points) and 12 s (244 irreducible k-points) on 4 vCPUs (AMD EPYC).", "Together these used 14 vCPU-minutes."]}}